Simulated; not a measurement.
{"formula": "SrCeNi2P2", "space_group": "P-3m1", "property": "band gap", "method": {"name": "HSE06, without phonons or spin–orbit coupling", "program": "dft", "known_error": "In our tests HSE06 closed several narrow gaps, of up to 0.3 eV, and an optical one of 0.75 eV. A zero can also be false where the real crystal has a lower symmetry."}, "notes": ["The run keeps the crystal's symmetry, so it could miss a gap that needs orbitals or charges to order.", "The remaining notes are on the crystal's structure and ground state.", "r²SCAN leaves the 4f electron of trivalent Ce at the Fermi level, which can make an insulator a metal. A partly filled 4f shell has several states in r²SCAN, and a calculation can end in one that is up to 0.1 eV per atom above the lowest.", "r²SCAN can give a metal moments that are too large, or that the real one lacks, and can choose the wrong order."], "caution": "Some of these results are doubtful; see the notes after them.", "values": {"band_gap_eV": 0.0, "sizes_of_the_largest_moments_within_atomic_spheres_μB": {"Ce": 0.44, "Ni": 0.22}}, "structure": {"cell": {"a": 3.951, "c": 8.327}, "sites": [["Sr", "1a", 0, 0, 0], ["Ce", "1b", 0, 0, 0.5], ["Ni", "2d", "1/3", "2/3", 0.2748], ["P", "2d", "1/3", "2/3", 0.7371]], "relaxed_in": "r²SCAN", "starting_structure": "a calculated one from the Alexandria database"}, "ground_state": {"method": "r²SCAN", "program": "dft", "energy_above_hull_meV_per_atom": 9, "band_gap_eV": 0.0, "magnetic_order": "ferromagnetic", "kind_of_order_is_decided_in_this_method": false}, "notes_on_the_results": {"notes": ["Neither spin has a gap at the Fermi level in HSE06.", "HSE06's run for the gap ends with other moments than the ground state's: the net moment per formula unit goes from 0.52 to 0.05 μB.", "The remaining notes are on the crystal's structure and ground state.", "The magnetic order is undecided, since the lowest states are too close to rank with confidence."]}, "run_times": {"this_property": ["HSE06 single point with band energies (6 atoms, 196 k-points, bands at 5 k-points, spin-polarised): 4.8 min on 16 vCPUs (Intel Xeon).", "PBEsol+U single point, 2 runs (6 atoms, 36 k-points, spin-polarised): 10 to 13 s each on 4 vCPUs (Intel Xeon).", "PBEsol+U search for the lowest filling of the orbitals (6 atoms, 36 k-points, spin-polarised, light settings): 20 s on 4 vCPUs (Intel Xeon).", "HSE06 single point with band energies, with its SCF unconverged, 2 runs (6 atoms, 196 k-points, bands at 5 k-points, spin-polarised): 2.0 to 3.1 min each on 16 vCPUs.", "Together these used 2.7 vCPU-hours."]}}